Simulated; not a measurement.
{"formula": "Sc3AuN", "space_group": "R-3c", "property": "Mössbauer parameters", "of": {"nucleus": "197Au"}, "method": {"name": "r²SCAN", "program": "dft", "known_error": "Those of linear gold(I) were 11 to 38% too small, and those of square-planar gold(III) up to 1.9 mm/s off, most of all where the measured one is near zero."}, "notes": ["Spin–orbit coupling is left out, which can move the gradients at and beside Au. In our tests it moved some heavy elements' by next to nothing, and Bi's in Bi₂Se₃ by over half.", "The line was fitted to shifts from −1.47 to +2.45 mm/s, so one outside that range may be further off."], "values": {"sites": {"Au": {"isomer_shift_mm_per_s": null, "quadrupole_splitting_mm_per_s": -1.41, "Vzz_1e21_V_per_m2": -13.3, "asymmetry": 0, "Vzz_axis": "along c"}}}, "structure": {"cell": {"a": 6.207, "c": 15.136}, "sites": [["Sc", "18e", 0.4432, 0, 0.25], ["Au", "6a", 0, 0, 0.25], ["N", "6b", 0, 0, 0]], "relaxed_in": "r²SCAN", "starting_structure": "a calculated one from the Alexandria database"}, "ground_state": {"method": "r²SCAN", "program": "dft", "energy_above_hull_meV_per_atom": 0, "magnetic_order": "none"}, "notes_on_the_results": {"notes": ["The parameters are for atoms at rest. Velocities are for the γ ray of 77.3 keV. The splitting has the sign of eQVzz, for the ground level's tabulated quadrupole moment Q of +547 mb (Stone, IAEA, INDC(NDS)-0833, 2021).", "At Au the isomer shift comes out as +5.73 mm/s.", "By Löwdin's projections in the DFT code, Au's d orbitals hold 9.51 electrons, and dxy + dx²−y² − (dxz + dyz)/2 − dz² is −0.01, with z along the axis of Vzz. These counts move charge from anions to cations, so they compare only between sites with like neighbours, and to about 0.03 electron. A positive imbalance makes Vzz more positive, but uneven p orbitals, which aren't counted, often outweigh it.", "The isomer shift is against a source in Pt, from the density at the nucleus by a straight line that is fitted to the measured shifts of 12 sites. It misses those by nearly a fifth of their range, so the shift isn't given as a value."]}, "run_times": {"this_property": ["r²SCAN single point with electric field gradients (10 atoms, 13×13×13 k-mesh): 1.9 min on 4 vCPUs (Intel Xeon).", "r²SCAN single point with electric field gradients on a coarser k-mesh as a check (10 atoms, 11×11×11 k-mesh): 34 s on 4 vCPUs (Intel Xeon).", "r²SCAN single point (10 atoms, 8×8×8 k-mesh): 30 s on 4 vCPUs (Intel Xeon).", "Together these used 12 vCPU-minutes."]}}